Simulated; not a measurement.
{"formula": "NbNi4Rh", "space_group": "F-43m", "property": "magnetocrystalline anisotropy and orbital moments", "method": {"name": "r²SCAN with spin–orbit coupling, by second variation with a local stand-in for r²SCAN's exchange–correlation kernel in the spins' response", "program": "dft", "known_error": "We haven't tested its orbital moments against measurements."}, "notes": ["Orbital moments are means over a site's atoms, within atomic spheres, in second variation, and positive where parallel to the atom's spin.", "The finest k-mesh has 512 points, with 52 empty bands and a smearing of 0.1 eV."], "caution": "The crystal's structure or ground state is in some doubt; see the notes after the results.", "structure": {"cell": {"a": 6.609}, "sites": [["Nb", "4a", 0, 0, 0], ["Ni", "16e", 0.6241, 0.6241, 0.6241], ["Rh", "4c", 0.25, 0.25, 0.25]], "relaxed_in": "r²SCAN", "starting_structure": "a calculated one from the Open Quantum Materials Database"}, "values": {"anisotropy_constant_MJ_per_m3": null, "spin_magnetisation_T": 0.31, "orbital_moments_μB": {"spins along a": {"Nb": -0.003, "Ni": 0.019, "Rh": 0.046}}}, "ground_state": {"method": "r²SCAN", "program": "dft", "energy_above_hull_meV_per_atom": 0, "magnetic_order": "ferromagnetic"}, "notes_on_the_results": {"notes": ["Spin–orbit coupling is added to the collinear state by second variation. In r²SCAN the spin moments within atomic spheres are Nb −0.12, Ni 0.44, Rh 0.48 μB.", "The crystal and its order are cubic, so to second order in the coupling no direction is favoured. The fourth-order constant that is left isn't calculated. In a metal it is usually some hundredths of a MJ/m³, but can be much more where an atom has a large orbital moment.", "The remaining notes are on the crystal's structure and ground state.", "DFT often gives a metal weak moments that the real one lacks, so this one's may not be real.", "The ground state leaves out spin–orbit coupling, which is strong on Rh, and can change or remove the moments, and with them the order and any gap."]}, "run_times": {"this_property": ["r²SCAN single point with force-theorem magnetic anisotropy (6 atoms, 8×8×8 k-mesh, spin-polarised): 40 s on 4 vCPUs (AMD EPYC)."]}}